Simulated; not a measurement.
{"step": "CH2CNH* → CH2CN* + H*", "face": "NiSi(111)", "about": "Part of a network of reactions for the thermal atomic layer deposition of NiSi on itself. The slab was cut from the crystal at rev-vdW-DF2's lattice (a = 5.156, b = 3.364, c = 5.600 Å), and is 8.2 Å thick, with its lowest 57% of atoms held and Ni and Si outermost. In rev-vdW-DF2 it had the lowest surface energy, by only 1 to 3%, of 39 endings of 9 low-index faces that aren't polar, each in its smallest cell, at chemical potentials midway between those of the film's equilibria with its two neighbouring solids. In rev-vdW-DF2's tests of this slab with Cl, CO and an adatom, a finer k-mesh than the energies' moved an energy of adsorption by up to 0.01 eV (0.8%), a wider cell (where the site was the same) by 0.009 eV (0.7%), and more held layers by 0.03 eV (2.3%), where the percentages are of those energies' mean size.", "method": "Plane-wave PAW DFT in our DFT code. rev-vdW-DF2 made the structures and vibrations, from starts that learned potentials proposed, and r²SCAN+rVV10, optB88-vdW and RPBE are single points on those structures. optB88-vdW is close kin to rev-vdW-DF2, so their agreement shows little, and RPBE has no dispersion, so it binds large fragments too weakly. A star marks what is adsorbed. Each fragment is alone in its cell on a clean face, where a film that grows is crowded and rough. Energies are electronic, with no zero-point energy unless they say so. The slab is Ni42Si48, with its lowest 51 atoms held, in a cell of 1.16 nm² by 25 Å, with a dipole correction. Its k-mesh is 2×2 shifted for structures and 3×3 shifted for energies, which are extrapolated from a Gaussian smearing of 0.2 eV. Each energy had a search for lower electronic states. rev-vdW-DF2's also tested for a magnet, and the other methods have spin only where it found one. Wavenumbers are with the slab held still, so by the reduced mass the stretch of a bond to one of its atoms is too low, by up to about half where that atom is much the lighter. Reactants and products are each at their lowest found, and apart, from runs that aren't among those timed here. Free molecules and solids were relaxed in rev-vdW-DF2 too, in cells and meshes of their own, and each method has one cutoff for them and the slab. Atoms count as bonded within 1.22 times the sum of their covalent radii plus 0.1 Å, and hollows of different stacking aren't told apart.", "search": "The learned potential PET-MAD began 18 scans and 40 guesses with the bonds half made, and refined the lowest, which it also tried at 24 other places. Another learned potential climbed from 32 copies of the lowest tops. DFT tried 3 of the lowest paths, and a lower one may exist. Moves between sites and conformers are taken to be faster than the step. One calculator jumped between all these structures, which is the likely cause of any warning on its trajectory's energy.", "known_errors": ["Against 15 barriers of small molecules on Ru, Rh, Ir and NiAl, derived from measurements (three are those of functionals that match molecular beams, one of them RPBE), the mean absolute error was 0.41 eV (46% of the mean size) in rev-vdW-DF2, 0.50 (55%) in r²SCAN+rVV10, 0.35 (39%) in optB88-vdW and 0.16 (18%) in RPBE. On average rev-vdW-DF2 put the 7 from the gas 0.56 eV (77%) too low, the 5 splittings on the surface 0.29 eV (31%) too low and the 3 recombinations 0.28 eV (22%) too high. In rev-vdW-DF2, 29 differences between them of over 0.2 eV (0.87 on average) were 58% off, and 86% had the right sign. So rev-vdW-DF2 missed our pass mark (0.2 eV and 25%, with differences under 50% off and 85% right in sign). RPBE met it. Trends between faces are barely tested. No measured case had a halogen, a precursor or a large ligand, or was on Mo or a silicide.", "A random 162 steps were searched again on PET-MAD alone, about three times as hard and from another seed. In rev-vdW-DF2 its top was over 0.1 eV lower (about 14% of a typical barrier) in 24, and that much higher in 11. Only 10 of the lower ones were converged saddles that lead to the products, and those were at most 0.5 eV lower.", "As a test of the program alone, VASP made r²SCAN+rVV10 single points on the same structures for 1099 steps of smaller fragments without spin. Its barriers differed from our DFT code's by a mean 0.004 eV (0.6% of their mean size), and by at most 0.03."], "outcome": "The top is a saddle that was converged on DFT's forces, with a negative curvature along its mode. DFT relaxations from its two sides gave the structures before and after it. Those could stop at 0.05 eV/Å, so either may be a shelf and no true minimum.", "top_above_the_reactants_eV": {"rev-vdW-DF2": 1.39, "r²SCAN+rVV10": 1.3, "optB88-vdW": 1.44, "RPBE": 1.61, "range": "0.31 eV, 22% of their mean size (0.14 eV without RPBE)"}, "top_above_the_free_molecule_eV": {"rev-vdW-DF2": -1.27, "r²SCAN+rVV10": -1.68, "optB88-vdW": -1.17, "RPBE": -0.14, "range": "1.54 eV, 145% of their mean size (0.51 eV without RPBE)", "signs": "agree"}, "reaction_energy_eV": {"rev-vdW-DF2": -0.25, "r²SCAN+rVV10": -0.34, "optB88-vdW": -0.27, "RPBE": -0.09, "range": "0.25 eV, 105% of their mean size (0.09 eV without RPBE)", "signs": "agree"}, "rates": {"about": "By transition-state theory, at kT/h over the highest in free energy of the top and the two sides, with no tunnelling, diffusion or count of equivalent paths. Where two fragments meet, a constant is per site, and is to be multiplied by both coverages. The adsorbate's atoms vibrate harmonically on a rigid slab, with imaginary modes and those under 50 cm⁻¹ raised to that, which understates the entropy of what is loosely bound.", "°C": [200, 300, 400], "forward": {"rev-vdW-DF2_zero_point_change_to_the_top_eV": -0.18, "rev-vdW-DF2_prefactor_over_the_top_at_300_°C_per_s": "9.2e+12", "log10_rate_constant_per_s": {"rev-vdW-DF2": [0.1, 2.4, 4.0], "r²SCAN+rVV10": [1.0, 3.1, 4.7], "optB88-vdW": [-0.5, 2.0, 3.6], "RPBE": [-2.3, 0.4, 2.4], "range": [3.3, 2.7, 2.3], "range_without_RPBE": [1.5, 1.1, 1.1]}}, "backward": {"rev-vdW-DF2_zero_point_change_to_the_top_eV": -0.06, "rev-vdW-DF2_prefactor_over_the_top_at_300_°C_per_s": "9.7e+12", "log10_rate_constant_per_s": {"rev-vdW-DF2": [-3.9, -0.9, 1.2], "r²SCAN+rVV10": [-3.8, -0.9, 1.2], "optB88-vdW": [-4.5, -1.4, 0.7], "RPBE": [-4.5, -1.4, 0.8], "range": [0.7, 0.5, 0.5], "range_without_RPBE": [0.7, 0.5, 0.5]}}, "from_the_gas": {"about": "Of an ideal gas that is trapped at every collision, and then either leaves or takes this step, on 15 sites a nm².", "collisions_per_site_and_s_at_10_Pa": [13000.0, 11000.0, 11000.0], "log10_chance_per_collision": {"rev-vdW-DF2": [0.0, 0.0, 0.0], "r²SCAN+rVV10": [0.0, 0.0, 0.0], "optB88-vdW": [0.0, 0.0, 0.0], "RPBE": [-3.5, -3.9, -4.1], "range": [3.5, 3.9, 4.1], "range_without_RPBE": [0.0, 0.0, 0.0]}}}, "in_rev-vdW-DF2": {"apart": {"CH2CNH*": "C to 1 Si (×2); N to 1 Si", "CH2CN*": "C to 1 Ni; C to 1 Ni and 1 Si; N to 2 Si", "H*": "H to 1 Si"}, "along_the_path": {"before": {"eV_against_the_top_on_the_structures_mesh": -1.04, "parting_N5–H6_Å": 1.03, "bonded": "C to 1 Si (×2); N to 1 Ni and 1 Si"}, "top": {"eV_against_the_top_on_the_structures_mesh": 0.0, "parting_N5–H6_Å": 1.5, "bonded": "C to 1 Si (×2); N to 1 Ni and 1 Si; H to 1 Ni"}, "after": {"eV_against_the_top_on_the_structures_mesh": -1.01, "parting_N5–H6_Å": 2.8, "bonded": "C to 1 Si (×2); N to 1 Ni and 1 Si; H to 1 Ni and 1 Si"}}, "at_the_top": {"bonds_to_the_slab_Å": {"C1–Si(s)": [1.94], "C4–Si(s)": [1.91], "N5–Si(s)": [1.79], "N5–Ni(s)": [1.96], "H6–Ni(s)": [1.53]}, "own_bonds_Å": {"C1–H2": 1.1, "C1–H3": 1.1, "C1–C4": 1.5, "C4–N5": 1.34}, "bader_charge_e": -1.99, "bader_charges_e": {"C1": -0.59, "H2": 0.04, "H3": 0.04, "C4": -0.13, "N5": -1.44, "H6": 0.09}, "work_function_eV": {"clean": 4.92, "with_it": 4.55}, "d_band_centre_of_the_bonded_atoms_when_clean_eV": -2.02, "largest_move_of_a_slab_atom_Å": 0.97, "wavenumbers_cm-1": "1144i 242 282 323 373 406 511 588 627 734 961 1012 1093 1288 1381 1726 2963 3028", "structure_Å": "C1 0.00 0.00 1.58; H2 -0.28 -0.78 2.30; H3 0.63 0.76 2.06; C4 -1.20 0.55 0.88; N5 -2.21 -0.31 0.68; H6 -3.56 0.03 1.25; Si(s) 0.94 -0.68 0.02; Si(s) -1.23 2.21 -0.07; Si(s) -2.25 -1.87 -0.20; Ni(s) -3.90 0.10 -0.24"}}, "notes": ["No barrier was sought between the gas and its adsorbed state."], "notes_on_the_results": {"doubts": ["The top moves an atom of the slab by 0.97 Å, so it doesn't simply lie on the face as that was cut."]}, "run_times": ["a search for a fragment's poses with the learned potential PET-MAD (96 atoms): 630 s on 16 vCPUs (AMD EPYC).", "a search for a step's saddles with the learned potential PET-MAD (96 atoms): 1,064 s on 16 vCPUs (AMD EPYC).", "rev-vdW-DF2 search for a saddle and its ends in our DFT code, with the learned potential PET-MAD choosing the steps, 2 runs (96 atoms): 457 to 1,081 s each on 16 vCPUs (AMD EPYC).", "rev-vdW-DF2 relaxation of a slab in our DFT code (90 atoms): 40 s on 16 vCPUs (AMD EPYC).", "rev-vdW-DF2 single point on a slab in our DFT code, with a search for lower electronic states, 3 runs (90 to 96 atoms): 27 to 410 s each on 16 vCPUs (AMD EPYC).", "r²SCAN+rVV10 single point on a slab in our DFT code, with a search for lower electronic states, 2 runs (90 to 96 atoms): 126 to 184 s each on 16 vCPUs (AMD EPYC).", "optB88-vdW single point on a slab in our DFT code, with a search for lower electronic states, 2 runs (90 to 96 atoms): 44 to 74 s each on 16 vCPUs (AMD EPYC).", "RPBE single point on a slab in our DFT code, with a search for lower electronic states, 2 runs (90 to 96 atoms): 29 to 42 s each on 16 vCPUs (AMD EPYC).", "searches for saddles and their ends with a learned potential, and not DFT (96 atoms): 15 s on one shared H100.", "rev-vdW-DF2 force constants of an adsorbate by finite differences in our DFT code (96 atoms): 553 s on 16 vCPUs (AMD EPYC)."]}